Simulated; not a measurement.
{"formula": "AgNiPdF6", "space_group": "P4_2nm", "property": "magnetic ground state among collinear orders", "method": {"name": "r²SCAN+U (U = 2.4 eV on Ni)", "program": "dft", "known_error": "On oxides and halides with a U in our tests, it told rightly whether a magnet has a net moment or is an antiferromagnet in 158 of 184, missed measured ordered moments by 0.3 μB on average, and gave an order to 10 of 11 that really have none. Its competing phases and elements may have used any of our builds. Put on one zero, their energies agreed within 0.13 meV per atom in nine of ten, but about one magnetic run in fifty ended in another state."}, "notes": ["The moments are spins alone, and a site's is that within a sphere whose radius is about 0.4 of its atom's shortest bond.", "A label such as F1 counts that element's sites, in the structure's order."], "caution": "Some of these results are doubtful; see the notes after them.", "values": {"magnetic_order": "ferrimagnetic", "kind_of_order_is_decided_in_this_method": false, "net_moment_μB_per_formula_unit": 1.0, "magnetisation_T": 0.098, "site_moments_μB": {"Ag": 0.43, "Ni": 1.73, "Pd": -1.17, "F1": 0.05}, "spin_polarisation_at_fermi_level_percent": -100, "whole_band_gap_of_the_insulating_spin_eV": 2.15, "list_of_orders": [{"order": "the ground state's order (spins opposed in all of the Ni–Pd pairs at 3.39 Å, all at 3.80 Å and none of the Ni–Ni pairs at 6.10 Å)", "energy_meV_per_magnetic_atom": -34}, {"order": "spins opposed in none of the Ni–Pd pairs at 3.39 Å, all at 3.80 Å and all of the Ni–Ni pairs at 6.10 Å", "energy_meV_per_magnetic_atom": -31}, {"order": "spins opposed in half of the Ni–Pd pairs at 3.39 Å, half at 3.80 Å and all of the Ni–Ni pairs at 6.10 Å", "energy_meV_per_magnetic_atom": -17.0}, {"order": "parallel spins on Ni and Pd with Ag opposed", "energy_meV_per_magnetic_atom": 0}]}, "structure": {"cell": {"a": 4.843, "c": 10.087}, "sites": [["Ag", "2a", 0, 0, 0], ["Ni", "2a", 0, 0, 0.335], ["Pd", "2a", 0, 0, 0.6712], ["F", "4c", 0.1863, 0.1863, 0.4976], ["F", "4c", 0.1957, 0.1957, 0.186], ["F", "4c", 0.2127, 0.2127, 0.8257]], "relaxed_in": "r²SCAN+U (U = 2.4 eV on Ni)", "starting_structure": "a calculated one from the Alexandria database"}, "ground_state": {"method": "r²SCAN+U", "program": "dft", "energy_above_hull_meV_per_atom": 72}, "notes_on_the_results": {"notes": ["By their coarse meshes of k-points, the list's energies can be several meV off.", "The polarisation is averaged over about 0.1 eV, and is negative since it favours the minority spin.", "The magnetic order is undecided, since the lowest states are too close to rank with confidence. One of them has opposed spins and no net moment, and the values are for another. Spins are opposed in all of the Ni–Pd pairs at 3.39 Å and in all at 3.80 Å.", "This is the lowest state found from 37 collinear starts. The list's distances and energies, per Ni or Pd atom, are from rougher runs with fewer k-points, on the structure relaxed from parallel spins. With the two compared states relaxed and with the full k-points, this state lies 37 meV per Ni or Pd atom below the state whose large Ni and Pd spins are parallel. The list leaves out further states, from −13.8 up.", "The electrons with a U may settle in several states, and this is the lowest that a search found in this cell.", "It is a half-metal, with its gap in the majority spin.", "The crystal comes out as a metal with its U, which suits insulators: a U favours moments, and an order of charges or orbitals that would open a gap can be missed."]}}